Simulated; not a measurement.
{"formula": "CoNi2", "space_group": "C2/m", "property": "relaxed structure and formation energy", "method": {"name": "r²SCAN", "program": "dft", "known_error": "On magnetic metals in our tests, it missed measured formation enthalpies by 0.08 eV per atom and volumes by 2% on average. Its competing phases and elements may have used any of our builds. Put on one zero, their energies agreed within 0.13 meV per atom in nine of ten, but about one magnetic run in fifty ended in another state."}, "notes": ["A learned potential took the relaxation's first steps, and DFT finished it. No distortion of lower symmetry was looked for, except any that an order of spins or orbitals brings, so the crystal may be unstable against one.", "The hull is built from a list of measured and predicted phases of these elements, in the same method. Most of those were relaxed by a learned potential and then loosely by DFT, which in a few left the potential's cell as it was.", "In our tests the cohesive energies of 22 transition metals missed by 0.4 eV per atom on average, and a compound carries its elements' errors in proportion.", "The states at the Fermi level are averaged over about 0.1 eV.", "A label such as Ni1 counts that element's sites, in the structure's order.", "The formation energy is relative to ferromagnetic fcc Co (lower in r²SCAN than its usual form) and ferromagnetic fcc Ni.", "r²SCAN puts the magnetic metals Cr, Fe and Co too low in energy beside many of their compounds, so one that has been made can seem unstable, most of all where that element is among its competing phases. In our tests, the formation energies of CoSb, Co₂P, Zr₂Co, HfCo₂, FeGe, FeSi and Cr₃Si lay about 0.1 to 0.2 eV per atom above measured ones, but those of Pt's alloys with Cr or Fe (CrPt₃, FePt, FePt₃ and Fe₃Pt) lay about as far below.", "r²SCAN can give a metal moments that are too large, or that the real one lacks, and can choose the wrong order."], "structure": {"cell": {"a": 8.197, "b": 2.445, "c": 7.018, "beta": 115.68}, "sites": [["Co", "4i", 0.3322, 0, 0.1676], ["Ni", "2a", 0, 0, 0], ["Ni", "2c", 0, 0, 0.5], ["Ni", "4i", 0.334, 0, 0.6672]], "relaxed_in": "r²SCAN", "before_relaxation": {"source": "a calculated one from the Alexandria database", "space_group": "C2/m", "cell": {"a": 8.269, "b": 2.473, "c": 7.063, "beta": 115.52}, "sites": [["Co", "4i", 0.3317, 0, 0.1652], ["Ni", "2a", 0, 0, 0], ["Ni", "2c", 0, 0, 0.5], ["Ni", "4i", 0.3336, 0, 0.6679]]}}, "values": {"formation_energy_eV_per_atom": 0.007, "energy_above_hull_meV_per_atom": 24, "cohesive_energy_eV_per_atom": 4.67, "band_gap_eV": 0.0, "states_at_fermi_level_per_eV_per_atom": 0.97, "unenhanced_sommerfeld_coefficient_mJ_per_K2_per_mol_of_atoms": 2.28, "density_g_per_cm3": 9.24, "volume_Å3_per_atom": 10.56, "magnetic_order": "ferromagnetic", "kind_of_order_is_decided_in_this_method": true, "net_moment_μB_per_formula_unit": 3.29, "dimensions_of_bonding": 3, "is_polar": false, "nearest_neighbours_Å": {"Co–Co": 2.44, "Ni–Ni": 2.44}, "neighbours": {"Co": "4 Co (2 at 2.44 and 2 at 2.47 Å) and 8 Ni at 2.45 to 2.48 Å [cuboctahedron]", "Ni1": "6 Ni (2 at 2.44 and 4 at 2.46 Å) and 6 Co (2 at 2.45 and 4 at 2.48 Å) [cuboctahedron]", "Ni2": "8 Ni (2 at 2.44 and 6 at 2.47 Å) and 4 Co at 2.46 Å [cuboctahedron]", "Ni3": "9 Ni (2 at 2.44, 2 at 2.46 and 5 at 2.47 Å) and 3 Co (2 at 2.46 and 1 at 2.47 Å) [cuboctahedron]"}, "lowest_mixture_of_other_formulas": [{"formula": "CoNi", "space_group": "Pmma", "share_of_atoms": 0.571, "formation_energy_eV_per_atom": -0.024, "structure_is_from": "our own calculations"}, {"formula": "CoNi8", "space_group": "I4/mmm", "share_of_atoms": 0.429, "formation_energy_eV_per_atom": -0.007, "structure_is_from": "Alexandria"}], "energy_above_that_mixture_meV_per_atom": 24}, "notes_on_the_results": {"notes": ["Another structure of this formula, one from Alexandria in space group Immm, lies 18 meV per atom below the crystal. That structure has a formation energy of −0.011 eV per atom and 10.6 Å³ per atom, and is listed with 3 atoms in its primitive cell. On its own mesh of k-points, that structure's gap is zero in r²SCAN."]}, "run_times": {"relaxation_and_ground_state": ["The learned potential PET-OMat, first guess at the structure, which DFT may not use (6 atoms): 8 s on 4 vCPUs (Intel Xeon).", "r²SCAN single point, 13 runs (6 atoms): from 6 s (135 k-points, spin-polarised) to 32 s (735 k-points, spin-polarised, light settings) on 4 vCPUs (AMD EPYC), summing to 4.0 min.", "r²SCAN single point, 20 runs (spin-polarised): from 10 s to 51 s (both of those: 12 atoms, 400 k-points, light settings) on 16 vCPUs, summing to 6.6 min.", "r²SCAN relaxation, 5 runs (spin-polarised): from 18 s (6 atoms, 600 k-points, 6 steps) to 76 s (12 atoms, 315 k-points, 11 steps) on 16 vCPUs (AMD EPYC), summing to 3.7 min.", "r²SCAN single point with band energies, 2 runs (6 atoms, 1,458 k-points, bands at 430 k-points, spin-polarised): 20 to 21 s each on 16 vCPUs (AMD EPYC).", "Together these used 3.2 vCPU-hours."]}}